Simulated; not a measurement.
{"formula": "C16H40CuN14", "space_group": "I4/m", "property": "band gap and magnetic moments under pressure", "method": {"name": "r²SCAN+rVV10, from cells of slightly less and more volume with the shape and atoms relaxed, at 0 K", "program": "dft", "known_error": "In our tests of r²SCAN on nine mostly stiff crystals without moments, the gap's dE/d ln V was on average 1.0 eV from the measured one and its dE/dP 7 meV per GPa, though a soft crystal's error per GPa can be many times that, and those tests say nothing of a magnet's slopes."}, "notes": ["Its molecules, chains or layers are only weakly bound to one another, so the modulus, and any slope per GPa, is rough.", "The remaining notes are on the crystal's structure and ground state.", "r²SCAN makes azides too stable beside N₂. So an azide can seem stable though the real one would release energy by giving off N₂.", "Without a U, the gap in r²SCAN+rVV10 of a compound with moments on an open d shell can be several times too narrow.", "r²SCAN+rVV10 can choose the wrong magnetic order, or give one to a crystal that really has none."], "caution": "Some of these results are doubtful; see the notes after them.", "structure": {"cell": {"a": 10.243, "c": 11.731}, "sites": [["Cu", "2a", 0, 0, 0], ["C", "16i", 0.031, 0.3862, 0.328], ["C", "16i", 0.0622, 0.2593, 0.2683], ["N", "4d", 0, 0.5, 0.25], ["N", "8h", 0.0703, 0.8209, 0], ["N", "8h", 0.1845, 0.7979, 0], ["N", "8h", 0.2307, 0.294, 0], ["H", "16i", 0.019, 0.778, 0.2179], ["H", "16i", 0.0536, 0.6253, 0.3835], ["H", "16i", 0.0849, 0.1879, 0.3344], ["H", "16i", 0.081, 0.6126, 0.1196], ["H", "16i", 0.1471, 0.2674, 0.2126]], "relaxed_in": "r²SCAN+rVV10", "starting_structure": "a measured one from the Crystallography Open Database"}, "values": {"gap_slope_with_pressure_meV_per_GPa": 9.9, "gap_slope_with_log_volume_eV": -0.12, "least_direct_gap_slope_with_log_volume_eV": -0.03, "log_moment_slope_with_log_volume": null, "hydrostatic_bulk_modulus_GPa": 11.8}, "ground_state": {"method": "r²SCAN+rVV10", "program": "dft", "energy_above_hull_meV_per_atom": 238, "band_gap_eV": 1.16, "magnetic_order": "ferromagnetic", "kind_of_order_is_decided_in_this_method": false}, "notes_on_the_results": {"notes": ["With 2% less and more volume (steps of 0.02 in ln V), and the shape and atoms relaxed, in the same magnetic order, the pressure changes by +0.25 and −0.22 GPa, which is a bulk modulus of 11.8 GPa. Each 1% of volume changes a by 0.35% and c by 0.31%.", "The r²SCAN+rVV10 gap changes by +2 meV when squeezed and by −2 meV when stretched, so dE/d ln V is −0.12 eV and dE/dP is 9.9 meV per GPa.", "The least direct gap changes by +1 meV when squeezed and by 0 meV when stretched, so its dE/d ln V is −0.03 eV and its dE/dP is 2.4 meV per GPa.", "The moments are too weak for a slope, at 0.018 μB per atom. From the squeezed cell to the stretched one, the integral of the spin density's size is 0.018, 0.018 and 0.018 μB per atom.", "A slope of under 1 eV in the volume is within the method's error, so even its sign is unsure.", "The remaining notes are on the crystal's structure and ground state.", "Its volume ends 7% smaller than in the measured structure from which it began. The calculation leaves out thermal and zero-point expansion.", "The magnetic order is undecided, since the lowest states are too close to rank with confidence. The spins lie 9.3 Å or more apart and hardly couple, so they would be paramagnetic at all but the lowest temperatures."]}, "run_times": {"this_property": ["r²SCAN+rVV10 relaxation in a fixed cell, 7 runs (71 atoms, 4×4×4 k-mesh, spin-polarised): from 34 s (2 steps) to 2.4 min (7 steps) on 16 vCPUs (Intel Xeon), summing to 7.7 min.", "r²SCAN+rVV10 single point with band energies, 3 runs (71 atoms, 4×4×4 k-mesh, spin-polarised): from 27 s to 37 s (both of those: bands at 9 k-points) on 16 vCPUs (Intel Xeon), summing to 98 s.", "Together these used 2.5 vCPU-hours."]}}